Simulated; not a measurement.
{"formula": "Pd2AuF11", "space_group": "Ibam", "property": "band gap under pressure", "method": {"name": "r²SCAN+rVV10, from cells of slightly less and more volume with the shape and atoms relaxed, at 0 K", "program": "dft", "known_error": "In our tests of r²SCAN on nine mostly stiff crystals without moments, the gap's dE/d ln V was on average 1.0 eV from the measured one and its dE/dP 7 meV per GPa, though a soft crystal's error per GPa can be many times that."}, "notes": ["Its molecules, chains or layers are only weakly bound to one another, so the modulus, and any slope per GPa, is rough.", "The slopes leave out spin–orbit coupling, which can change them."], "caution": "Some of these results are doubtful; see the notes after them.", "values": {"gap_slope_with_pressure_meV_per_GPa": -16.7, "gap_slope_with_log_volume_eV": 0.25, "least_direct_gap_slope_with_log_volume_eV": 0.25, "hydrostatic_bulk_modulus_GPa": 14.8}, "structure": {"cell": {"a": 7.833, "b": 10.412, "c": 10.62}, "sites": [["Pd", "8j", 0.2214, 0.4044, 0], ["Au", "4a", 0, 0, 0.25], ["F", "4d", 0.5, 0, 0], ["F", "8j", 0.0676, 0.826, 0], ["F", "16k", 0.1461, 0.3016, 0.1307], ["F", "16k", 0.1891, 0.0243, 0.1312]], "relaxed_in": "r²SCAN+rVV10", "starting_structure": "a calculated one from the Alexandria database"}, "ground_state": {"method": "r²SCAN+rVV10", "program": "dft", "energy_above_hull_meV_per_atom": 84, "band_gap_eV": 0.93, "band_gap_with_spin_orbit_eV": 0.92, "magnetic_order": "none"}, "notes_on_the_results": {"notes": ["With 2% less and more volume (steps of 0.02 in ln V), and the shape and atoms relaxed, the pressure changes by +0.33 and −0.26 GPa, which is a bulk modulus of 14.8 GPa. Each 1% of volume changes a by −0.13%, b by 0.82% and c by 0.31%.", "The r²SCAN+rVV10 gap changes by −4 meV when squeezed and by +6 meV when stretched, so dE/d ln V is 0.25 eV and dE/dP is −16.7 meV per GPa.", "The gap stays direct, so the least direct gap has nearly the same slope.", "In this method a strain lowers the structure's energy, so it is mechanically unstable, and these results are for it with its symmetry kept.", "A slope of under 1 eV in the volume is within the method's error, so even its sign is unsure.", "The remaining notes are on the crystal's structure and ground state.", "In our tests on compounds of Rh, Ir, Pd, Pt or Au with oxygen or a halogen, so narrow a gap in r²SCAN+rVV10 was typically 45 to 65% narrower than HSE06's, which may itself be too wide."]}, "run_times": {"this_property": ["r²SCAN+rVV10 relaxation in a fixed cell, 8 runs (28 atoms, 96 k-points): from 26 s (3 steps) to 92 s (6 steps) on 16 vCPUs (Intel Xeon), summing to 6.1 min.", "r²SCAN+rVV10 single point with band energies, 3 runs (28 atoms, bands at 40 k-points): from 8 s (48 k-points) to 20 s (72 k-points) on 16 vCPUs, summing to 43 s.", "Together these used 1.8 vCPU-hours."]}}